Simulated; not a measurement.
{"material": "monolayer PdS₂ on Pt₃Sn(111)", "family": "contacts to monolayer semiconductors", "design": {"channel": "PdS2", "contact": "Pt3Sn", "face": null}, "system": "monolayer PdS₂ on Pt₃Sn(111)", "channel": "PdS₂", "contact": "Pt₃Sn", "contact_structure": "L1₂", "contact_face": "(111)", "method": "One unstrained sheet on a slab of the contact, relaxed in r²SCAN+rVV10 by our DFT code, with 0.1 eV of Gaussian smearing, from a structure that the learned potential PET-MAD had chosen and relaxed. The free sheet's HSE06 band edges, with spin–orbit shifts from r²SCAN in VASP, are placed by the electrostatic potential at the sheet's innermost atoms. The values are the cells' weighted mean.", "check_against_measurements": {"summary": "Against published spectra of 18 monolayers on clean conductors (such as those of Bruix et al.), hole barriers were 0.20 eV off (root mean square, and 0.64 at worst), and the change from one channel to another 0.13 eV off, while three monolayer transistors' electron barriers (Xing et al. and Liu et al.) were 0.16 to 0.63 eV under the calculated ones. The change from one contact to another is much less sure: in those spectra it was 0.23 eV off, no better than predicting no change (0.20), and in devices, mostly of thicker flakes that were calculated as one sheet, it was 0.34 eV off against 0.42, a gain that rests on one laboratory's series, with only 5 of 14 large calculated changes measured at half their size or more. One more measured contact gave no result, as its relaxation didn't settle. A later comparison, with one spectrum each of MoSSe, WSSe, PtTe₂, phosphorene, arsenene and PbI₂ (such as that of Sakano et al.), was worse: their hole barriers were 0.38 eV off (0.73 for phosphorene), and a change of channel 0.41 eV, against 0.73 for predicting none. Beyond those, only the dichalcogenides of Mo and W, PtSe₂, InSe and GaSe were compared. The other properties, the metallic compounds and most of the other contacts weren't.", "properties": {"electron barrier": {"bar": "missed, with an error of 0.23 eV in a change of contact in spectra, against 0.20 for predicting no change, though it met the bar in devices and, over all the spectra, for a change of channel", "least_change_taken_as_resolved": "0.45 eV"}, "hole barrier": {"bar": "missed, with an error of 0.23 eV in a change of contact in spectra, against 0.20 for predicting no change, though it met the bar in devices and, over all the spectra, for a change of channel", "least_change_taken_as_resolved": "0.45 eV"}}, "failed": {"a barrier's change between two contacts, against spectra": "an error in a change of 0.23 eV, against a bar of 0.40 and 0.20 for predicting no change, though it beat that against devices"}}, "limits": "This is an ideal, clean and static contact to an undoped sheet, unlike a metal that is evaporated straight onto one. The free sheet's edges are moved rigidly, which leaves out the contact's screening of the gap and the mixing of their states. Barriers read from transistors can be far lower. Only pure Fe, Co and Ni have spin, and no charge density wave is looked for, though a contact's free top layer can relax into one. The sheet can shift one thin slab's work function by up to about 0.3 eV.", "caution": "Some of these results are doubtful; see the notes after them.", "definitions": "The electron barrier is the sheet's conduction edge less the Fermi level, and the hole barrier the Fermi level less its valence edge. The spacing is between the two facing planes of atoms. The work of separation parts the two without letting either relax.", "free_sheet": {"structure": "pentagonal", "lattice_A": [5.407, 5.526], "ionisation_energy_eV": 6.224, "electron_affinity_eV": 3.987}, "values": {"electron_barrier_eV": 0.668, "hole_barrier_eV": 1.569, "work_function_of_slab_underside_eV": 5.12, "vacuum_level_change_on_adding_sheet_eV": -0.412, "rigid_work_of_separation_J_per_m2": 1.029, "spacing_between_outer_planes_A": 2.459}, "cells": [{"contact_thickness": "4 planes", "contact_strains": [-0.0254, -0.0366], "area_A2": 209.16, "weight": 0.5, "values": {"electron_barrier_eV": 0.667, "hole_barrier_eV": 1.57, "work_function_of_slab_underside_eV": 5.132, "vacuum_level_change_on_adding_sheet_eV": -0.427, "rigid_work_of_separation_J_per_m2": 1.048, "spacing_between_outer_planes_A": 2.455}, "largest_force_eV_per_A": 0.018, "structure_from_learned_potential": {"cell_A": [[0.0, 5.526, 0.0], [-37.849, 0.0, 0.0], [0.0, 0.0, 25.555]], "symbols": ["S", "S", "Pd", "Pd", "S", "S", "S", "S", "Pd", "Pd", "S", "S", "S", "S", "Pd", "Pd", "S", "S", "S", "S", "Pd", "Pd", "S", "S", "S", "S", "Pd", "Pd", "S", "S", "S", "S", "Pd", "Pd", "S", "S", "S", "S", "Pd", "Pd", "S", "S", "Pt", "Pt", "Pt", "Pt", "Pt", "Pt", "Pt", "Pt", "Pt", "Pt", "Pt", "Pt", "Pt", "Pt", "Pt", "Pt", "Pt", "Pt", "Pt", "Pt", "Pt", "Pt", "Pt", "Pt", "Sn", "Sn", "Sn", "Sn", "Sn", "Sn", "Sn", "Sn", "Pt", "Pt", "Pt", "Pt", "Pt", "Pt", "Pt", "Pt", "Pt", "Pt", "Pt", "Pt", "Pt", "Pt", "Pt", "Pt", "Pt", "Pt", "Pt", "Pt", "Pt", "Pt", "Pt", "Pt", "Sn", "Sn", "Sn", "Sn", "Sn", "Sn", "Sn", "Sn", "Pt", "Pt", "Pt", "Pt", "Pt", "Pt", "Pt", "Pt", "Pt", "Pt", "Pt", "Pt", "Pt", "Pt", "Pt", "Pt", "Pt", "Pt", "Pt", "Pt", "Pt", "Pt", "Pt", "Pt", "Sn", "Sn", "Sn", "Sn", "Sn", "Sn", "Sn", "Sn", "Pt", "Pt", "Pt", "Pt", "Pt", "Pt", "Pt", "Pt", "Pt", "Pt", "Pt", "Pt", "Pt", "Pt", "Pt", "Pt", "Pt", "Pt", "Pt", "Pt", "Pt", "Pt", "Pt", "Pt", "Sn", "Sn", "Sn", "Sn", "Sn", "Sn", "Sn", "Sn"], "positions_A": [[-46.806, 4.004, 18.485], [-45.147, 6.763, 18.544], [-44.712, 4.599, 17.773], [-42.005, 7.488, 17.433], [-44.261, 7.923, 17.014], [-42.676, 5.325, 16.97], [-41.458, 4.089, 18.12], [-39.866, 6.903, 18.113], [-39.328, 4.752, 17.509], [-36.413, 7.508, 17.491], [-38.568, 8.161, 17.02], [-37.189, 5.402, 16.983], [-35.87, 4.134, 18.072], [-34.279, 6.825, 18.079], [-33.734, 4.696, 17.377], [-31.006, 7.327, 17.692], [-33.061, 8.058, 16.931], [-31.474, 5.118, 16.914], [-30.562, 3.961, 18.448], [-28.913, 6.741, 18.398], [-28.414, 4.584, 17.756], [-25.711, 7.289, 17.698], [-27.854, 7.98, 17.046], [-26.25, 5.107, 17.212], [-25.197, 3.89, 18.549], [-23.593, 6.649, 18.429], [-23.086, 4.494, 17.762], [-20.291, 7.183, 17.369], [-22.599, 7.875, 17.056], [-20.983, 4.973, 16.947], [-19.698, 3.774, 18.08], [-18.138, 6.541, 18.072], [-17.548, 4.424, 17.364], [-14.754, 7.266, 17.753], [-16.864, 7.747, 16.94], [-15.236, 5.114, 17.071], [-14.242, 3.894, 18.439], [-12.644, 6.671, 18.555], [-12.125, 4.543, 17.714], [-9.439, 7.369, 17.836], [-11.576, 7.889, 17.231], [-9.968, 5.236, 17.084], [-33.044, 2.504, 14.628], [-28.266, -0.022, 14.529], [-23.496, 2.673, 14.792], [-18.79, 0.022, 14.556], [-14.151, 2.747, 14.553], [-9.492, -0.109, 14.779], [-4.677, 2.671, 14.541], [0.116, -0.223, 14.688], [-30.72, 4.287, 14.735], [-25.925, 1.457, 14.542], [-21.182, 4.308, 14.69], [-16.556, 1.565, 14.701], [-11.896, 4.21, 14.524], [-7.129, 1.49, 14.705], [-2.392, 4.19, 14.531], [-35.527, 1.372, 14.521], [-33.243, -0.193, 14.521], [-28.35, 2.772, 14.774], [-23.646, -0.066, 14.519], [-18.973, 2.782, 14.564], [-14.317, -0.014, 14.836], [-9.58, 2.658, 14.522], [-4.874, -0.109, 14.66], [-38.062, 2.571, 14.693], [-30.626, 1.438, 14.423], [-25.922, 4.148, 14.548], [-21.216, 1.434, 14.374], [-16.561, 4.211, 14.366], [-11.904, 1.366, 14.559], [-7.199, 4.159, 14.431], [-2.457, 1.278, 14.445], [-35.472, 3.992, 14.443], [-34.695, 0.0, 12.146], [-29.964, 2.763, 12.146], [-25.233, 0.0, 12.146], [-20.502, 2.763, 12.146], [-15.77, 5.526, 12.146], [-11.039, 2.763, 12.146], [-6.308, 5.526, 12.146], [-1.577, 2.763, 12.146], [-32.329, 1.382, 12.146], [-27.598, 4.145, 12.146], [-22.867, 1.382, 12.146], [-18.136, 4.145, 12.146], [-13.405, 1.382, 12.146], [-8.674, 4.145, 12.146], [-3.943, 1.382, 12.146], [-37.06, 4.145, 12.146], [-34.695, 2.763, 12.146], [-29.964, 0.0, 12.146], [-25.233, 2.763, 12.146], [-20.502, 0.0, 12.146], [-15.77, 2.763, 12.146], [-11.039, 0.0, 12.146], [-6.308, 2.763, 12.146], [-1.577, 0.0, 12.146], [-32.329, 4.145, 12.222], [-27.598, 1.382, 12.222], [-22.867, 4.145, 12.222], [-18.136, 1.382, 12.222], [-13.405, 4.145, 12.222], [-8.674, 1.382, 12.222], [-3.943, 4.145, 12.222], [-37.06, 1.382, 12.222], [-36.272, 2.763, 9.791], [-31.541, 0.0, 9.791], [-26.81, 2.763, 9.791], [-22.079, 0.0, 9.791], [-17.347, 2.763, 9.791], [-12.616, 0.0, 9.791], [-7.885, 2.763, 9.791], [-3.154, 0.0, 9.791], [-33.906, 4.145, 9.791], [-29.175, 1.382, 9.791], [-24.444, 4.145, 9.791], [-19.713, 1.382, 9.791], [-14.982, 4.145, 9.791], [-10.251, 1.382, 9.791], [-5.52, 4.145, 9.791], [-0.788, 1.382, 9.791], [-36.272, 0.0, 9.791], [-31.541, 2.763, 9.791], [-26.81, 0.0, 9.791], [-22.079, 2.763, 9.791], [-17.347, 0.0, 9.791], [-12.616, 2.763, 9.791], [-7.885, 0.0, 9.791], [-3.154, 2.763, 9.791], [-33.906, 1.382, 9.727], [-29.175, 4.145, 9.727], [-24.444, 1.382, 9.727], [-19.713, 4.145, 9.727], [-14.982, 1.382, 9.727], [-10.251, 4.145, 9.727], [-5.52, 1.382, 9.727], [-0.788, 4.145, 9.727], [0.0, 0.0, 7.457], [-33.118, 2.763, 7.457], [-28.387, 0.0, 7.457], [-23.656, 2.763, 7.457], [-18.924, 0.0, 7.457], [-14.193, 2.763, 7.457], [-9.462, 0.0, 7.457], [-4.731, 2.763, 7.457], [-35.483, 1.382, 7.457], [-30.752, 4.145, 7.457], [-26.021, 1.382, 7.457], [-21.29, 4.145, 7.457], [-16.559, 1.382, 7.457], [-11.828, 4.145, 7.457], [-7.097, 1.382, 7.457], [-2.366, 4.145, 7.457], [0.0, 2.763, 7.457], [-33.118, 0.0, 7.457], [-28.387, 2.763, 7.457], [-23.656, 0.0, 7.457], [-18.924, 2.763, 7.457], [-14.193, 0.0, 7.457], [-9.462, 2.763, 7.457], [-4.731, 0.0, 7.457], [-35.483, 4.145, 7.0], [-30.752, 1.382, 7.0], [-26.021, 4.145, 7.0], [-21.29, 1.382, 7.0], [-16.559, 4.145, 7.0], [-11.828, 1.382, 7.0], [-7.097, 4.145, 7.0], [-2.366, 1.382, 7.0]]}, "structure_after_dft": {"cell_A": [[0.0, 5.526, 0.0], [-37.849, 0.0, 0.0], [0.0, 0.0, 25.555]], "symbols": ["S", "S", "Pd", "Pd", "S", "S", "S", "S", "Pd", "Pd", "S", "S", "S", "S", "Pd", "Pd", "S", "S", "S", "S", "Pd", "Pd", "S", "S", "S", "S", "Pd", "Pd", "S", "S", "S", "S", "Pd", "Pd", "S", "S", "S", "S", "Pd", "Pd", "S", "S", "Pt", "Pt", "Pt", "Pt", "Pt", "Pt", "Pt", "Pt", "Pt", "Pt", "Pt", "Pt", "Pt", "Pt", "Pt", "Pt", "Pt", "Pt", "Pt", "Pt", "Pt", "Pt", "Pt", "Pt", "Sn", "Sn", "Sn", "Sn", "Sn", "Sn", "Sn", "Sn", "Pt", "Pt", "Pt", "Pt", "Pt", "Pt", "Pt", "Pt", "Pt", "Pt", "Pt", "Pt", "Pt", "Pt", "Pt", "Pt", "Pt", "Pt", "Pt", "Pt", "Pt", "Pt", "Pt", "Pt", "Sn", "Sn", "Sn", "Sn", "Sn", "Sn", "Sn", "Sn", "Pt", "Pt", "Pt", "Pt", "Pt", "Pt", "Pt", "Pt", "Pt", "Pt", "Pt", "Pt", "Pt", "Pt", "Pt", "Pt", "Pt", "Pt", "Pt", "Pt", "Pt", "Pt", "Pt", "Pt", "Sn", "Sn", "Sn", "Sn", "Sn", "Sn", "Sn", "Sn", "Pt", "Pt", "Pt", "Pt", "Pt", "Pt", "Pt", "Pt", "Pt", "Pt", "Pt", "Pt", "Pt", "Pt", "Pt", "Pt", "Pt", "Pt", "Pt", "Pt", "Pt", "Pt", "Pt", "Pt", "Sn", "Sn", "Sn", "Sn", "Sn", "Sn", "Sn", "Sn"], "positions_A": [[-46.758, 4.024, 18.446], [-45.126, 6.833, 18.591], [-44.646, 4.694, 17.804], [-41.917, 7.554, 17.565], [-44.123, 8.035, 17.148], [-42.591, 5.399, 17.031], [-41.391, 4.175, 18.258], [-39.788, 6.947, 18.226], [-39.271, 4.822, 17.552], [-36.398, 7.571, 17.436], [-38.559, 8.214, 17.017], [-37.171, 5.466, 16.937], [-35.852, 4.178, 18.083], [-34.274, 6.867, 18.069], [-33.722, 4.729, 17.375], [-30.999, 7.354, 17.642], [-33.056, 8.097, 16.9], [-31.472, 5.123, 16.877], [-30.543, 3.971, 18.441], [-28.911, 6.718, 18.391], [-28.399, 4.579, 17.724], [-25.688, 7.294, 17.749], [-27.832, 7.976, 17.046], [-26.209, 5.093, 17.28], [-25.167, 3.87, 18.626], [-23.564, 6.635, 18.47], [-23.083, 4.48, 17.744], [-20.253, 7.146, 17.265], [-22.63, 7.853, 17.025], [-20.981, 4.943, 16.91], [-19.676, 3.717, 18.024], [-18.107, 6.524, 18.179], [-17.518, 4.419, 17.386], [-14.725, 7.265, 17.769], [-16.855, 7.715, 16.981], [-15.201, 5.114, 17.082], [-14.236, 3.898, 18.488], [-12.622, 6.678, 18.609], [-12.108, 4.576, 17.746], [-9.381, 7.397, 17.755], [-11.566, 7.904, 17.278], [-9.96, 5.261, 17.083], [-33.058, 2.488, 14.607], [-28.274, 0.066, 14.562], [-23.543, 2.749, 14.74], [-18.823, 0.085, 14.552], [-14.198, 2.838, 14.554], [-9.538, -0.079, 14.766], [-4.772, 2.689, 14.573], [0.04, -0.175, 14.657], [-30.706, 4.309, 14.735], [-25.928, 1.476, 14.54], [-21.17, 4.303, 14.664], [-16.55, 1.562, 14.74], [-11.898, 4.221, 14.533], [-7.18, 1.402, 14.593], [-2.439, 4.173, 14.524], [-35.54, 1.364, 14.519], [-33.252, -0.208, 14.509], [-28.303, 2.871, 14.77], [-23.598, 0.011, 14.545], [-18.929, 2.847, 14.534], [-14.253, 0.079, 14.802], [-9.562, 2.704, 14.561], [-4.885, -0.076, 14.693], [-38.067, 2.627, 14.648], [-30.596, 1.49, 14.449], [-25.897, 4.221, 14.58], [-21.211, 1.48, 14.412], [-16.55, 4.262, 14.414], [-11.911, 1.431, 14.593], [-7.216, 4.124, 14.503], [-2.5, 1.309, 14.491], [-35.52, 4.0, 14.455], [-34.695, 0.0, 12.142], [-29.964, 2.763, 12.142], [-25.233, 0.0, 12.142], [-20.502, 2.763, 12.142], [-15.77, 5.526, 12.142], [-11.039, 2.763, 12.142], [-6.308, 5.526, 12.142], [-1.577, 2.763, 12.142], [-32.329, 1.382, 12.142], [-27.598, 4.145, 12.142], [-22.867, 1.382, 12.142], [-18.136, 4.145, 12.142], [-13.405, 1.382, 12.142], [-8.674, 4.145, 12.142], [-3.943, 1.382, 12.142], [-37.06, 4.145, 12.142], [-34.695, 2.763, 12.142], [-29.964, 0.0, 12.142], [-25.233, 2.763, 12.142], [-20.502, 0.0, 12.142], [-15.77, 2.763, 12.142], [-11.039, 0.0, 12.142], [-6.308, 2.763, 12.142], [-1.577, 0.0, 12.142], [-32.329, 4.145, 12.229], [-27.598, 1.382, 12.229], [-22.867, 4.145, 12.229], [-18.136, 1.382, 12.229], [-13.405, 4.145, 12.229], [-8.674, 1.382, 12.229], [-3.943, 4.145, 12.229], [-37.06, 1.382, 12.229], [-36.272, 2.763, 9.795], [-31.541, 0.0, 9.795], [-26.81, 2.763, 9.795], [-22.079, 0.0, 9.795], [-17.347, 2.763, 9.795], [-12.616, 0.0, 9.795], [-7.885, 2.763, 9.795], [-3.154, 0.0, 9.795], [-33.906, 4.145, 9.795], [-29.175, 1.382, 9.795], [-24.444, 4.145, 9.795], [-19.713, 1.382, 9.795], [-14.982, 4.145, 9.795], [-10.251, 1.382, 9.795], [-5.52, 4.145, 9.795], [-0.788, 1.382, 9.795], [-36.272, 0.0, 9.795], [-31.541, 2.763, 9.795], [-26.81, 0.0, 9.795], [-22.079, 2.763, 9.795], [-17.347, 0.0, 9.795], [-12.616, 2.763, 9.795], [-7.885, 0.0, 9.795], [-3.154, 2.763, 9.795], [-33.906, 1.382, 9.676], [-29.175, 4.145, 9.676], [-24.444, 1.382, 9.676], [-19.713, 4.145, 9.676], [-14.982, 1.382, 9.676], [-10.251, 4.145, 9.676], [-5.52, 1.382, 9.676], [-0.788, 4.145, 9.676], [0.0, 0.0, 7.419], [-33.118, 2.763, 7.419], [-28.387, 0.0, 7.419], [-23.656, 2.763, 7.419], [-18.924, 0.0, 7.419], [-14.193, 2.763, 7.419], [-9.462, 0.0, 7.419], [-4.731, 2.763, 7.419], [-35.483, 1.382, 7.419], [-30.752, 4.145, 7.419], [-26.021, 1.382, 7.419], [-21.29, 4.145, 7.419], [-16.559, 1.382, 7.419], [-11.828, 4.145, 7.419], [-7.097, 1.382, 7.419], [-2.366, 4.145, 7.419], [0.0, 2.763, 7.419], [-33.118, 0.0, 7.419], [-28.387, 2.763, 7.419], [-23.656, 0.0, 7.419], [-18.924, 2.763, 7.419], [-14.193, 0.0, 7.419], [-9.462, 2.763, 7.419], [-4.731, 0.0, 7.419], [-35.483, 4.145, 7.12], [-30.752, 1.382, 7.12], [-26.021, 4.145, 7.12], [-21.29, 1.382, 7.12], [-16.559, 4.145, 7.12], [-11.828, 1.382, 7.12], [-7.097, 4.145, 7.12], [-2.366, 1.382, 7.12]]}}, {"contact_thickness": "5 planes", "contact_strains": [-0.0254, -0.0366], "area_A2": 209.16, "weight": 0.5, "values": {"electron_barrier_eV": 0.669, "hole_barrier_eV": 1.568, "work_function_of_slab_underside_eV": 5.107, "vacuum_level_change_on_adding_sheet_eV": -0.397, "rigid_work_of_separation_J_per_m2": 1.01, "spacing_between_outer_planes_A": 2.463}, "largest_force_eV_per_A": 0.016, "structure_from_learned_potential": {"cell_A": [[0.0, 5.526, 0.0], [-37.849, 0.0, 0.0], [0.0, 0.0, 27.964]], "symbols": ["S", "S", "Pd", "Pd", "S", "S", "S", "S", "Pd", "Pd", "S", "S", "S", "S", "Pd", "Pd", "S", "S", "S", "S", "Pd", "Pd", "S", "S", "S", "S", "Pd", "Pd", "S", "S", "S", "S", "Pd", "Pd", "S", "S", "S", "S", "Pd", "Pd", "S", "S", "Pt", "Pt", "Pt", "Pt", "Pt", "Pt", "Pt", "Pt", "Pt", "Pt", "Pt", "Pt", "Pt", "Pt", "Pt", "Pt", "Pt", "Pt", "Pt", "Pt", "Pt", "Pt", "Pt", "Pt", "Sn", "Sn", "Sn", "Sn", "Sn", "Sn", "Sn", "Sn", "Pt", "Pt", "Pt", "Pt", "Pt", "Pt", "Pt", "Pt", "Pt", "Pt", "Pt", "Pt", "Pt", "Pt", "Pt", "Pt", "Pt", "Pt", "Pt", "Pt", "Pt", "Pt", "Pt", "Pt", "Sn", "Sn", "Sn", "Sn", "Sn", "Sn", "Sn", "Sn", "Pt", "Pt", "Pt", "Pt", "Pt", "Pt", "Pt", "Pt", "Pt", "Pt", "Pt", "Pt", "Pt", "Pt", "Pt", "Pt", "Pt", "Pt", "Pt", "Pt", "Pt", "Pt", "Pt", "Pt", "Sn", "Sn", "Sn", "Sn", "Sn", "Sn", "Sn", "Sn", "Pt", "Pt", "Pt", "Pt", "Pt", "Pt", "Pt", "Pt", "Pt", "Pt", "Pt", "Pt", "Pt", "Pt", "Pt", "Pt", "Pt", "Pt", "Pt", "Pt", "Pt", "Pt", "Pt", "Pt", "Sn", "Sn", "Sn", "Sn", "Sn", "Sn", "Sn", "Sn", "Pt", "Pt", "Pt", "Pt", "Pt", "Pt", "Pt", "Pt", "Pt", "Pt", "Pt", "Pt", "Pt", "Pt", "Pt", "Pt", "Pt", "Pt", "Pt", "Pt", "Pt", "Pt", "Pt", "Pt", "Sn", "Sn", "Sn", "Sn", "Sn", "Sn", "Sn", "Sn"], "positions_A": [[-42.635, 3.89, 20.846], [-41.038, 6.666, 20.96], [-40.518, 4.539, 20.12], [-37.828, 7.364, 20.25], [-39.965, 7.884, 19.641], [-38.358, 5.232, 19.497], [-37.347, 3.998, 20.896], [-35.686, 6.757, 20.954], [-35.252, 4.592, 20.187], [-32.544, 7.478, 19.845], [-34.801, 7.916, 19.425], [-33.214, 5.316, 19.387], [-31.994, 4.079, 20.535], [-30.405, 6.891, 20.526], [-29.866, 4.74, 19.924], [-26.951, 7.499, 19.898], [-29.108, 8.148, 19.436], [-27.726, 5.391, 19.393], [-26.405, 4.125, 20.476], [-24.816, 6.824, 20.49], [-24.268, 4.696, 19.788], [-21.542, 7.333, 20.11], [-23.596, 8.058, 19.343], [-22.008, 5.124, 19.333], [-21.097, 3.968, 20.866], [-19.448, 6.749, 20.816], [-18.949, 4.592, 20.173], [-16.248, 7.298, 20.115], [-18.391, 7.989, 19.462], [-16.787, 5.116, 19.624], [-15.736, 3.9, 20.964], [-14.131, 6.659, 20.846], [-13.626, 4.503, 20.176], [-10.836, 7.194, 19.788], [-13.14, 7.884, 19.468], [-11.525, 4.984, 19.36], [-10.245, 3.785, 20.5], [-8.684, 6.549, 20.492], [-8.096, 4.431, 19.783], [-5.3, 7.264, 20.159], [-7.412, 7.754, 19.357], [-5.786, 5.111, 19.481], [-33.06, 2.663, 16.953], [-28.266, -0.232, 17.098], [-23.578, 2.503, 17.039], [-18.804, -0.022, 16.947], [-14.035, 2.686, 17.196], [-9.326, 0.02, 16.975], [-4.689, 2.747, 16.97], [-0.03, -0.101, 17.19], [-30.775, 4.187, 16.948], [-26.062, 1.373, 16.938], [-21.258, 4.292, 17.152], [-16.464, 1.465, 16.953], [-11.721, 4.318, 17.103], [-7.096, 1.571, 17.12], [-2.433, 4.217, 16.942], [-35.514, 1.5, 17.136], [-33.265, -0.114, 17.076], [-28.604, 2.562, 17.107], [-23.787, -0.191, 16.939], [-18.89, 2.775, 17.19], [-14.187, -0.051, 16.937], [-9.516, 2.784, 16.978], [-4.859, -0.012, 17.249], [-37.97, 2.667, 16.936], [-30.844, 1.272, 16.845], [-26.008, 3.988, 16.841], [-21.162, 1.44, 16.825], [-16.459, 4.156, 16.952], [-11.756, 1.439, 16.775], [-7.099, 4.212, 16.765], [-2.442, 1.37, 16.96], [-35.589, 4.163, 16.833], [-34.695, 0.0, 14.542], [-29.964, 2.763, 14.542], [-25.233, 0.0, 14.542], [-20.502, 2.763, 14.542], [-15.77, 5.526, 14.542], [-11.039, 2.763, 14.542], [-6.308, 5.526, 14.542], [-1.577, 2.763, 14.542], [-32.329, 1.382, 14.542], [-27.598, 4.145, 14.542], [-22.867, 1.382, 14.542], [-18.136, 4.145, 14.542], [-13.405, 1.382, 14.542], [-8.674, 4.145, 14.542], [-3.943, 1.382, 14.542], [-37.06, 4.145, 14.542], [-34.695, 2.763, 14.542], [-29.964, 0.0, 14.542], [-25.233, 2.763, 14.542], [-20.502, 0.0, 14.542], [-15.77, 2.763, 14.542], [-11.039, 0.0, 14.542], [-6.308, 2.763, 14.542], [-1.577, 0.0, 14.542], [-32.329, 4.145, 14.655], [-27.598, 1.382, 14.655], [-22.867, 4.145, 14.655], [-18.136, 1.382, 14.655], [-13.405, 4.145, 14.655], [-8.674, 1.382, 14.655], [-3.943, 4.145, 14.655], [-37.06, 1.382, 14.655], [-36.272, 2.763, 12.178], [-31.541, 0.0, 12.178], [-26.81, 2.763, 12.178], [-22.079, 0.0, 12.178], [-17.347, 2.763, 12.178], [-12.616, 0.0, 12.178], [-7.885, 2.763, 12.178], [-3.154, 0.0, 12.178], [-33.906, 4.145, 12.178], [-29.175, 1.382, 12.178], [-24.444, 4.145, 12.178], [-19.713, 1.382, 12.178], [-14.982, 4.145, 12.178], [-10.251, 1.382, 12.178], [-5.52, 4.145, 12.178], [-0.788, 1.382, 12.178], [-36.272, 0.0, 12.178], [-31.541, 2.763, 12.178], [-26.81, 0.0, 12.178], [-22.079, 2.763, 12.178], [-17.347, 0.0, 12.178], [-12.616, 2.763, 12.178], [-7.885, 0.0, 12.178], [-3.154, 2.763, 12.178], [-33.906, 1.382, 12.135], [-29.175, 4.145, 12.135], [-24.444, 1.382, 12.135], [-19.713, 4.145, 12.135], [-14.982, 1.382, 12.135], [-10.251, 4.145, 12.135], [-5.52, 1.382, 12.135], [-0.788, 4.145, 12.135], [0.0, 0.0, 9.796], [-33.118, 2.763, 9.796], [-28.387, 0.0, 9.796], [-23.656, 2.763, 9.796], [-18.924, 0.0, 9.796], [-14.193, 2.763, 9.796], [-9.462, 0.0, 9.796], [-4.731, 2.763, 9.796], [-35.483, 1.382, 9.796], [-30.752, 4.145, 9.796], [-26.021, 1.382, 9.796], [-21.29, 4.145, 9.796], [-16.559, 1.382, 9.796], [-11.828, 4.145, 9.796], [-7.097, 1.382, 9.796], [-2.366, 4.145, 9.796], [0.0, 2.763, 9.796], [-33.118, 0.0, 9.796], [-28.387, 2.763, 9.796], [-23.656, 0.0, 9.796], [-18.924, 2.763, 9.796], [-14.193, 0.0, 9.796], [-9.462, 2.763, 9.796], [-4.731, 0.0, 9.796], [-35.483, 4.145, 9.778], [-30.752, 1.382, 9.778], [-26.021, 4.145, 9.778], [-21.29, 1.382, 9.778], [-16.559, 4.145, 9.778], [-11.828, 1.382, 9.778], [-7.097, 4.145, 9.778], [-2.366, 1.382, 9.778], [-1.577, 2.763, 7.471], [-34.695, 5.526, 7.471], [-29.964, 2.763, 7.471], [-25.233, 5.526, 7.471], [-20.502, 2.763, 7.471], [-15.77, 0.0, 7.471], [-11.039, 2.763, 7.471], [-6.308, 0.0, 7.471], [-37.06, 4.145, 7.471], [-32.329, 1.382, 7.471], [-27.598, 4.145, 7.471], [-22.867, 1.382, 7.471], [-18.136, 4.145, 7.471], [-13.405, 1.382, 7.471], [-8.674, 4.145, 7.471], [-3.943, 1.382, 7.471], [-1.577, 5.526, 7.471], [-34.695, 2.763, 7.471], [-29.964, 5.526, 7.471], [-25.233, 2.763, 7.471], [-20.502, 5.526, 7.471], [-15.77, 2.763, 7.471], [-11.039, 5.526, 7.471], [-6.308, 2.763, 7.471], [-37.06, 1.382, 7.0], [-32.329, 4.145, 7.0], [-27.598, 1.382, 7.0], [-22.867, 4.145, 7.0], [-18.136, 1.382, 7.0], [-13.405, 4.145, 7.0], [-8.674, 1.382, 7.0], [-3.943, 4.145, 7.0]]}, "structure_after_dft": {"cell_A": [[0.0, 5.526, 0.0], [-37.849, 0.0, 0.0], [0.0, 0.0, 27.964]], "symbols": ["S", "S", "Pd", "Pd", "S", "S", "S", "S", "Pd", "Pd", "S", "S", "S", "S", "Pd", "Pd", "S", "S", "S", "S", "Pd", "Pd", "S", "S", "S", "S", "Pd", "Pd", "S", "S", "S", "S", "Pd", "Pd", "S", "S", "S", "S", "Pd", "Pd", "S", "S", "Pt", "Pt", "Pt", "Pt", "Pt", "Pt", "Pt", "Pt", "Pt", "Pt", "Pt", "Pt", "Pt", "Pt", "Pt", "Pt", "Pt", "Pt", "Pt", "Pt", "Pt", "Pt", "Pt", "Pt", "Sn", "Sn", "Sn", "Sn", "Sn", "Sn", "Sn", "Sn", "Pt", "Pt", "Pt", "Pt", "Pt", "Pt", "Pt", "Pt", "Pt", "Pt", "Pt", "Pt", "Pt", "Pt", "Pt", "Pt", "Pt", "Pt", "Pt", "Pt", "Pt", "Pt", "Pt", "Pt", "Sn", "Sn", "Sn", "Sn", "Sn", "Sn", "Sn", "Sn", "Pt", "Pt", "Pt", "Pt", "Pt", "Pt", "Pt", "Pt", "Pt", "Pt", "Pt", "Pt", "Pt", "Pt", "Pt", "Pt", "Pt", "Pt", "Pt", "Pt", "Pt", "Pt", "Pt", "Pt", "Sn", "Sn", "Sn", "Sn", "Sn", "Sn", "Sn", "Sn", "Pt", "Pt", "Pt", "Pt", "Pt", "Pt", "Pt", "Pt", "Pt", "Pt", "Pt", "Pt", "Pt", "Pt", "Pt", "Pt", "Pt", "Pt", "Pt", "Pt", "Pt", "Pt", "Pt", "Pt", "Sn", "Sn", "Sn", "Sn", "Sn", "Sn", "Sn", "Sn", "Pt", "Pt", "Pt", "Pt", "Pt", "Pt", "Pt", "Pt", "Pt", "Pt", "Pt", "Pt", "Pt", "Pt", "Pt", "Pt", "Pt", "Pt", "Pt", "Pt", "Pt", "Pt", "Pt", "Pt", "Sn", "Sn", "Sn", "Sn", "Sn", "Sn", "Sn", "Sn"], "positions_A": [[-42.631, 3.884, 20.928], [-41.017, 6.659, 21.022], [-40.508, 4.561, 20.156], [-37.777, 7.379, 20.155], [-39.965, 7.886, 19.692], [-38.359, 5.243, 19.487], [-37.304, 4.005, 20.843], [-35.674, 6.819, 20.989], [-35.191, 4.678, 20.206], [-32.461, 7.54, 20.003], [-34.659, 8.022, 19.554], [-33.129, 5.388, 19.452], [-31.938, 4.164, 20.688], [-30.338, 6.932, 20.683], [-29.817, 4.815, 19.986], [-26.958, 7.561, 19.847], [-29.127, 8.201, 19.44], [-27.725, 5.452, 19.353], [-26.402, 4.163, 20.501], [-24.833, 6.855, 20.481], [-24.275, 4.72, 19.786], [-21.55, 7.352, 20.053], [-23.611, 8.086, 19.311], [-22.022, 5.12, 19.295], [-21.088, 3.967, 20.852], [-19.461, 6.719, 20.802], [-18.943, 4.579, 20.136], [-16.228, 7.288, 20.159], [-18.378, 7.977, 19.459], [-16.751, 5.088, 19.692], [-15.705, 3.865, 21.031], [-14.103, 6.625, 20.891], [-13.619, 4.472, 20.158], [-10.804, 7.145, 19.703], [-13.166, 7.84, 19.451], [-11.515, 4.943, 19.33], [-10.219, 3.718, 20.458], [-8.653, 6.523, 20.601], [-8.059, 4.411, 19.828], [-5.276, 7.252, 20.203], [-7.395, 7.712, 19.406], [-5.757, 5.096, 19.532], [-33.145, 2.674, 16.979], [-28.343, -0.18, 17.062], [-23.588, 2.486, 17.011], [-18.807, 0.061, 16.978], [-14.076, 2.768, 17.13], [-9.359, 0.086, 16.962], [-4.737, 2.845, 16.973], [-0.071, -0.068, 17.167], [-30.816, 4.166, 16.938], [-26.07, 1.359, 16.927], [-21.25, 4.326, 17.141], [-16.466, 1.492, 16.946], [-11.713, 4.318, 17.075], [-7.091, 1.57, 17.154], [-2.431, 4.231, 16.94], [-35.559, 1.416, 17.008], [-33.274, -0.092, 17.101], [-28.592, 2.618, 17.046], [-23.801, -0.209, 16.922], [-18.848, 2.869, 17.166], [-14.141, 0.032, 16.953], [-9.47, 2.853, 16.937], [-4.789, 0.087, 17.16], [-37.95, 2.714, 16.967], [-30.881, 1.299, 16.911], [-26.06, 3.991, 16.875], [-21.13, 1.496, 16.866], [-16.433, 4.231, 17.007], [-11.747, 1.489, 16.832], [-7.086, 4.269, 16.842], [-2.449, 1.445, 17.025], [-35.602, 4.13, 16.92], [-34.695, 0.0, 14.542], [-29.964, 2.763, 14.542], [-25.233, 0.0, 14.542], [-20.502, 2.763, 14.542], [-15.77, 5.526, 14.542], [-11.039, 2.763, 14.542], [-6.308, 5.526, 14.542], [-1.577, 2.763, 14.542], [-32.329, 1.382, 14.542], [-27.598, 4.145, 14.542], [-22.867, 1.382, 14.542], [-18.136, 4.145, 14.542], [-13.405, 1.382, 14.542], [-8.674, 4.145, 14.542], [-3.943, 1.382, 14.542], [-37.06, 4.145, 14.542], [-34.695, 2.763, 14.542], [-29.964, 0.0, 14.542], [-25.233, 2.763, 14.542], [-20.502, 0.0, 14.542], [-15.77, 2.763, 14.542], [-11.039, 0.0, 14.542], [-6.308, 2.763, 14.542], [-1.577, 0.0, 14.542], [-32.329, 4.145, 14.656], [-27.598, 1.382, 14.656], [-22.867, 4.145, 14.656], [-18.136, 1.382, 14.656], [-13.405, 4.145, 14.656], [-8.674, 1.382, 14.656], [-3.943, 4.145, 14.656], [-37.06, 1.382, 14.656], [-36.272, 2.763, 12.176], [-31.541, 0.0, 12.176], [-26.81, 2.763, 12.176], [-22.079, 0.0, 12.176], [-17.347, 2.763, 12.176], [-12.616, 0.0, 12.176], [-7.885, 2.763, 12.176], [-3.154, 0.0, 12.176], [-33.906, 4.145, 12.176], [-29.175, 1.382, 12.176], [-24.444, 4.145, 12.176], [-19.713, 1.382, 12.176], [-14.982, 4.145, 12.176], [-10.251, 1.382, 12.176], [-5.52, 4.145, 12.176], [-0.788, 1.382, 12.176], [-36.272, 0.0, 12.176], [-31.541, 2.763, 12.176], [-26.81, 0.0, 12.176], [-22.079, 2.763, 12.176], [-17.347, 0.0, 12.176], [-12.616, 2.763, 12.176], [-7.885, 0.0, 12.176], [-3.154, 2.763, 12.176], [-33.906, 1.382, 12.137], [-29.175, 4.145, 12.137], [-24.444, 1.382, 12.137], [-19.713, 4.145, 12.137], [-14.982, 1.382, 12.137], [-10.251, 4.145, 12.137], [-5.52, 1.382, 12.137], [-0.788, 4.145, 12.137], [0.0, 0.0, 9.805], [-33.118, 2.763, 9.805], [-28.387, 0.0, 9.805], [-23.656, 2.763, 9.805], [-18.924, 0.0, 9.805], [-14.193, 2.763, 9.805], [-9.462, 0.0, 9.805], [-4.731, 2.763, 9.805], [-35.483, 1.382, 9.805], [-30.752, 4.145, 9.805], [-26.021, 1.382, 9.805], [-21.29, 4.145, 9.805], [-16.559, 1.382, 9.805], [-11.828, 4.145, 9.805], [-7.097, 1.382, 9.805], [-2.366, 4.145, 9.805], [0.0, 2.763, 9.805], [-33.118, 0.0, 9.805], [-28.387, 2.763, 9.805], [-23.656, 0.0, 9.805], [-18.924, 2.763, 9.805], [-14.193, 0.0, 9.805], [-9.462, 2.763, 9.805], [-4.731, 0.0, 9.805], [-35.483, 4.145, 9.723], [-30.752, 1.382, 9.723], [-26.021, 4.145, 9.723], [-21.29, 1.382, 9.723], [-16.559, 4.145, 9.723], [-11.828, 1.382, 9.723], [-7.097, 4.145, 9.723], [-2.366, 1.382, 9.723], [-1.577, 2.763, 7.445], [-34.695, 5.526, 7.445], [-29.964, 2.763, 7.445], [-25.233, 5.526, 7.445], [-20.502, 2.763, 7.445], [-15.77, 0.0, 7.445], [-11.039, 2.763, 7.445], [-6.308, 0.0, 7.445], [-37.06, 4.145, 7.445], [-32.329, 1.382, 7.445], [-27.598, 4.145, 7.445], [-22.867, 1.382, 7.445], [-18.136, 4.145, 7.445], [-13.405, 1.382, 7.445], [-8.674, 4.145, 7.445], [-3.943, 1.382, 7.445], [-1.577, 5.526, 7.445], [-34.695, 2.763, 7.445], [-29.964, 5.526, 7.445], [-25.233, 2.763, 7.445], [-20.502, 5.526, 7.445], [-15.77, 2.763, 7.445], [-11.039, 5.526, 7.445], [-6.308, 2.763, 7.445], [-37.06, 1.382, 7.1], [-32.329, 4.145, 7.1], [-27.598, 1.382, 7.1], [-22.867, 4.145, 7.1], [-18.136, 1.382, 7.1], [-13.405, 4.145, 7.1], [-8.674, 1.382, 7.1], [-3.943, 4.145, 7.1]]}}], "notes_on_the_results": {"notes": ["the sheet is chemically bound, by over 1 J/m², so mixed states may lie in its gap, and the barriers only say where the free sheet's edges would lie"]}, "run_times": ["starting structure from the learned potential PET-MAD, 2 runs (170 to 202 atoms): 200 to 280 s each on 16 vCPUs (AMD EPYC).", "r²SCAN+rVV10 relaxation in our DFT code, 3 runs (170 to 202 atoms): 4,369 to 7,974 s each on 60 vCPUs (AMD EPYC, Intel Xeon).", "r²SCAN+rVV10 single point in our DFT code, 2 runs (170 to 202 atoms): 591 to 854 s each on 60 vCPUs (AMD EPYC).", "r²SCAN+rVV10 single points on the whole and its two parts in our DFT code, 2 runs (170 to 202 atoms): 1,336 to 2,377 s each on 60 vCPUs (AMD EPYC)."]}